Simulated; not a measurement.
{"step": "CH3C* → CH3* + C*", "face": "Al₃Ta(110)", "about": "Part of a network of reactions for the thermal atomic layer deposition of Al3Ta on itself. The slab was cut from the crystal at rev-vdW-DF2's lattice (a = 3.846, c = 8.550 Å), and is 8.1 Å thick, with its lowest 57% of atoms held and Al outermost. In rev-vdW-DF2 it had the lowest surface energy of 23 endings of 9 low-index faces that aren't polar, each in its smallest cell, at chemical potentials midway between those of the film's equilibria with its two neighbouring solids. In rev-vdW-DF2's tests of this slab with Cl, CO and an adatom, a finer k-mesh than the energies' moved an energy of adsorption by up to 0.01 eV (0.7%), a wider cell (where the site was the same) by 0.01 eV (0.6%), and more held layers by 0.04 eV (2.3%), where the percentages are of those energies' mean size.", "method": "Plane-wave PAW DFT in our DFT code. rev-vdW-DF2 made the structures and vibrations, from starts that learned potentials proposed, and r²SCAN+rVV10, optB88-vdW and RPBE are single points on those structures. optB88-vdW is close kin to rev-vdW-DF2, so their agreement shows little, and RPBE has no dispersion, so it binds large fragments too weakly. A star marks what is adsorbed. Each fragment is alone in its cell on a clean face, where a film that grows is crowded and rough. Energies are electronic, with no zero-point energy unless they say so. The slab is Al66Ta18, with its lowest 48 atoms held, in a cell of 1.40 nm² by 25 Å, with a dipole correction. Its k-mesh is 2×2 shifted for structures and 3×3 for energies, which are extrapolated from a Gaussian smearing of 0.2 eV. Each energy had a search for lower electronic states. rev-vdW-DF2's also tested for a magnet, and the other methods have spin only where it found one. Wavenumbers are with the slab held still, so by the reduced mass the stretch of a bond to one of its atoms is too low, by up to about half where that atom is much the lighter. Reactants and products are each at their lowest found, and apart, from runs that aren't among those timed here. Atoms count as bonded within 1.22 times the sum of their covalent radii plus 0.1 Å, and hollows of different stacking aren't told apart.", "search": "The learned potential PET-MAD began 18 scans and 40 guesses with the bonds half made, and refined the lowest, which it also tried at 24 other places. Another learned potential climbed from 32 copies of the lowest tops. DFT tried 2 of the lowest paths, and a lower one may exist. Moves between sites and conformers are taken to be faster than the step. One calculator jumped between all these structures, which is the likely cause of any warning on its trajectory's energy.", "known_errors": ["Against 15 barriers of small molecules on Ru, Rh, Ir and NiAl, derived from measurements (three are those of functionals that match molecular beams, one of them RPBE), the mean absolute error was 0.41 eV (46% of the mean size) in rev-vdW-DF2, 0.50 (55%) in r²SCAN+rVV10, 0.35 (39%) in optB88-vdW and 0.16 (18%) in RPBE. On average rev-vdW-DF2 put the 7 from the gas 0.56 eV (77%) too low, the 5 splittings on the surface 0.29 eV (31%) too low and the 3 recombinations 0.28 eV (22%) too high. In rev-vdW-DF2, 29 differences between them of over 0.2 eV (0.87 on average) were 58% off, and 86% had the right sign. So rev-vdW-DF2 missed our pass mark (0.2 eV and 25%, with differences under 50% off and 85% right in sign). RPBE met it. Trends between faces are barely tested. No measured case had a halogen, a precursor or a large ligand, or was on Mo or a silicide.", "A random 162 steps were searched again on PET-MAD alone, about three times as hard and from another seed. In rev-vdW-DF2 its top was over 0.1 eV lower (about 14% of a typical barrier) in 24, and that much higher in 11. Only 10 of the lower ones were converged saddles that lead to the products, and those were at most 0.5 eV lower.", "As a test of the program alone, VASP made r²SCAN+rVV10 single points on the same structures for 1099 steps of smaller fragments without spin. Its barriers differed from our DFT code's by a mean 0.004 eV (0.6% of their mean size), and by at most 0.03."], "outcome": "The top is a saddle that was converged on DFT's forces, with a negative curvature along its mode. DFT relaxations from its two sides gave the structures before and after it. Those could stop at 0.05 eV/Å, so either may be a shelf and no true minimum.", "top_above_the_reactants_eV": {"rev-vdW-DF2": 1.97, "r²SCAN+rVV10": 2.05, "optB88-vdW": 1.97, "RPBE": 2.03, "range": "0.08 eV, 4% of their mean size (0.08 eV without RPBE)"}, "reaction_energy_eV": {"rev-vdW-DF2": 0.87, "r²SCAN+rVV10": 0.91, "optB88-vdW": 0.8, "RPBE": 0.8, "range": "0.11 eV, 13% of their mean size (0.11 eV without RPBE)", "signs": "agree"}, "rates": {"about": "By transition-state theory, at kT/h over the highest in free energy of the top and the two sides, with no tunnelling, diffusion or count of equivalent paths. Where two fragments meet, a constant is per site, and is to be multiplied by both coverages. The adsorbate's atoms vibrate harmonically on a rigid slab, with imaginary modes and those under 50 cm⁻¹ raised to that, which understates the entropy of what is loosely bound.", "°C": [200, 300, 400], "forward": {"rev-vdW-DF2_zero_point_change_to_the_top_eV": -0.09, "rev-vdW-DF2_prefactor_over_the_top_at_300_°C_per_s": "1.0e+13", "log10_rate_constant_per_s": {"rev-vdW-DF2": [-7.1, -3.6, -1.0], "r²SCAN+rVV10": [-7.9, -4.2, -1.6], "optB88-vdW": [-7.1, -3.5, -1.0], "RPBE": [-7.7, -4.1, -1.5], "range": [0.8, 0.7, 0.6], "range_without_RPBE": [0.8, 0.7, 0.6]}}, "backward": {"rev-vdW-DF2_zero_point_change_to_the_top_eV": -0.01, "rev-vdW-DF2_prefactor_over_the_top_at_300_°C_per_s": "8.5e+11", "log10_rate_constant_per_s": {"rev-vdW-DF2": [0.3, 2.3, 3.7], "r²SCAN+rVV10": [-0.1, 2.0, 3.5], "optB88-vdW": [-0.4, 1.7, 3.3], "RPBE": [-1.1, 1.2, 2.8], "range": [1.4, 1.1, 0.9], "range_without_RPBE": [0.7, 0.6, 0.4]}}}, "in_rev-vdW-DF2": {"apart": {"CH3C*": "C to 2 Al and 1 Ta", "CH3*": "C to 1 Al", "C*": "C to 3 Al and 1 Ta"}, "along_the_path": {"before": {"eV_against_the_top_on_the_structures_mesh": -1.51, "parting_C1–C2_Å": 1.53, "bonded": "C to 3 Al and 1 Ta"}, "top": {"eV_against_the_top_on_the_structures_mesh": 0.0, "parting_C1–C2_Å": 2.12, "bonded": "C to 3 Al and 1 Ta; C to 1 Al"}, "after": {"eV_against_the_top_on_the_structures_mesh": -1.36, "parting_C1–C2_Å": 3.39, "bonded": "C to 3 Al and 1 Ta; C to 1 Al"}}, "at_the_top": {"bonds_to_the_slab_Å": {"C1–Al(s)": [1.97, 2.04, 2.08], "C1–Ta(s)": [2.08], "C2–Al(s)": [2.2]}, "own_bonds_Å": {"C2–H3": 1.09, "C2–H4": 1.09, "C2–H5": 1.11}, "bader_charge_e": -2.5, "bader_charges_e": {"C1": -2.15, "C2": -0.41, "H3": 0.03, "H4": 0.02, "H5": 0.01}, "work_function_eV": {"clean": 4.01, "with_it": 3.98}, "d_band_centre_of_the_bonded_atoms_when_clean_eV": 0.47, "largest_move_of_a_slab_atom_Å": 0.23, "wavenumbers_cm-1": "576i 122 186 282 335 484 558 671 733 1115 1361 1388 2824 3005 3080", "structure_Å": "C1 0.00 0.00 0.18; C2 -0.13 -0.94 2.08; H3 0.70 -0.34 2.45; H4 -1.11 -0.52 2.34; H5 -0.05 -1.95 2.54; Ta(s) 1.50 -0.05 -1.26; Al(s) -1.42 -0.04 -1.18; Al(s) 0.13 2.03 0.16; Al(s) 0.12 -2.07 0.21"}}, "notes_on_the_results": {"doubts": ["The minimum just after the top lies 0.27 eV below the products apart, so the way back from there is that much higher."]}, "run_times": ["a search for a fragment's poses with the learned potential PET-MAD (89 atoms): 137 s on 16 vCPUs (AMD EPYC).", "a search for a step's saddles with the learned potential PET-MAD (89 atoms): 755 s on 16 vCPUs (AMD EPYC).", "rev-vdW-DF2 search for a saddle and its ends in our DFT code, with the learned potential PET-MAD choosing the steps (89 atoms): 1,175 s on 16 vCPUs (Intel Xeon).", "rev-vdW-DF2 relaxation of a slab in our DFT code (84 atoms): 35 s on 16 vCPUs (AMD EPYC).", "rev-vdW-DF2 single point on a slab in our DFT code, with a search for lower electronic states, 3 runs (84 to 89 atoms): 18 to 291 s each on 16 vCPUs (AMD EPYC, Intel Xeon).", "r²SCAN+rVV10 single point on a slab in our DFT code, with a search for lower electronic states, 2 runs (84 to 89 atoms): 126 to 318 s each on 16 vCPUs (AMD EPYC, Intel Xeon).", "optB88-vdW single point on a slab in our DFT code, with a search for lower electronic states, 2 runs (84 to 89 atoms): 29 to 45 s each on 16 vCPUs (AMD EPYC).", "RPBE single point on a slab in our DFT code, with a search for lower electronic states, 2 runs (84 to 89 atoms): 28 to 46 s each on 16 vCPUs (AMD EPYC).", "searches for saddles and their ends with a learned potential, and not DFT (89 atoms): 13 s on one shared H100.", "rev-vdW-DF2 force constants of an adsorbate by finite differences in our DFT code (89 atoms): 471 s on 16 vCPUs (AMD EPYC)."]}